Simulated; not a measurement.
{"formula": "ScHfAs2", "space_group": "I4_1/amd", "property": "relaxed structure and formation energy", "method": {"name": "r²SCAN", "program": "dft", "known_error": "On compounds other than oxides and halides in our tests, it missed measured formation enthalpies by 0.06 eV per atom and volumes by 1.6% on average. Its competing phases and elements may have used any of our builds. Put on one zero, their energies agreed within 0.13 meV per atom in nine of ten, but about one magnetic run in fifty ended in another state."}, "notes": ["A learned potential took the relaxation's first steps, and DFT finished it. No distortion of lower symmetry was looked for, except any that an order of spins or orbitals brings, so the crystal may be unstable against one.", "The values with spin–orbit coupling rest on a further run, with no atom moved. All the others leave it out.", "The hull is built from a list of measured and predicted phases of these elements, in the same method. Most of those were relaxed by a learned potential and then loosely by DFT, which in a few left the potential's cell as it was.", "In our tests the cohesive energies of 22 transition metals missed by 0.4 eV per atom on average, and a compound carries its elements' errors in proportion.", "The states at the Fermi level are averaged over about 0.1 eV.", "The formation energy is relative to hcp Sc (ferromagnetic in r²SCAN, unlike the real metal; the moments lower that metal by about 40 meV per Sc atom), hcp Hf and black As (not its usual form).", "Our list of phases has no other structure of this formula, so none was compared."], "structure": {"origin_choice": 2, "cell": {"a": 5.418, "c": 10.882}, "sites": [["Sc", "4a", 0, 0.75, 0.125], ["Hf", "4b", 0, 0.25, 0.375], ["As", "8e", 0, 0.25, 0.1252]], "relaxed_in": "r²SCAN", "before_relaxation": {"source": "a calculated one from the Alexandria database", "space_group": "I4_1/amd", "origin_choice": 2, "cell": {"a": 5.443, "c": 10.875}, "sites": [["Sc", "4a", 0, 0.75, 0.125], ["Hf", "4b", 0, 0.25, 0.375], ["As", "8e", 0, 0.25, 0.1249]]}}, "values": {"formation_energy_eV_per_atom": -1.371, "energy_above_hull_meV_per_atom": 14, "cohesive_energy_eV_per_atom": 5.4, "band_gap_eV": 0.0, "states_at_fermi_level_per_eV_per_atom": 0.38, "unenhanced_sommerfeld_coefficient_mJ_per_K2_per_mol_of_atoms": 0.89, "density_g_per_cm3": 7.76, "volume_Å3_per_atom": 19.96, "magnetic_order": "none", "formation_energy_with_spin_orbit_eV_per_atom": -1.369, "band_gap_with_spin_orbit_eV": 0.0, "states_at_fermi_level_with_spin_orbit_per_eV_per_atom": 0.38, "dimensions_of_bonding": 3, "is_polar": false, "nearest_neighbours_Å": {"Hf–As": 2.71, "Sc–As": 2.71}, "neighbours": {"Sc": "6 As (4 at 2.71 and 2 at 2.72 Å) [ScAs₆ octahedron]", "Hf": "6 As (4 at 2.71 and 2 at 2.72 Å) [HfAs₆ octahedron]", "As": "3 Hf (2 at 2.71 and 1 at 2.72 Å) and 3 Sc (2 at 2.71 and 1 at 2.72 Å)"}, "shortest_distances_of_other_pairs_Å": {"Sc–Hf": 3.83, "Sc–Sc": 3.84, "Hf–Hf": 3.84}, "lowest_mixture_of_other_formulas": [{"formula": "Sc3HfAs4", "space_group": "Cmmm", "share_of_atoms": 0.667, "formation_energy_eV_per_atom": -1.502, "structure_is_from": "Alexandria"}, {"formula": "HfAs", "space_group": "P6_3/mmc", "share_of_atoms": 0.333, "formation_energy_eV_per_atom": -1.151, "structure_is_from": "the Materials Project"}], "energy_above_that_mixture_meV_per_atom": 14}, "notes_on_the_results": {"notes": ["Through its 6 As, Sc shares edges with 4 Sc and 8 Hf, and corners with 4 Sc (Sc–As–Sc 180°) and 2 Hf. Through its 6 As, Hf shares edges with 8 Sc and 4 Hf, and corners with 2 Sc and 4 Hf (Hf–As–Hf 180°).", "No lower state came from starting with parallel or opposed spins."]}, "run_times": {"relaxation_and_ground_state": ["The learned potential PET-MAD, first guess at the structure, which DFT may not use (8 atoms): 10 s on 4 vCPUs (Intel Xeon).", "r²SCAN single point, 8 runs (8 atoms): from 7 s (200 k-points, light settings) to 14 s (600 k-points) on 4 vCPUs (AMD EPYC), summing to 86 s.", "r²SCAN single point, 4 runs (16 atoms, spin-polarised, light settings): from 15 s (100 k-points) to 25 s (128 k-points) on 16 vCPUs (AMD EPYC), summing to 74 s.", "r²SCAN relaxation (8 atoms, 245 k-points, 4 steps): 18 s on 4 vCPUs (AMD EPYC).", "r²SCAN single point with band energies (8 atoms, 288 k-points, bands at 153 k-points): 9 s on 16 vCPUs (AMD EPYC).", "r²SCAN single point with density of states (8 atoms, 147 k-points, 1,176-point k-mesh for the density of states): 18 s on 4 vCPUs (AMD EPYC).", "r²SCAN+SOC single point with density of states (8 atoms, 147 k-points, 1,176-point k-mesh for the density of states): 22 s on 16 vCPUs (AMD EPYC).", "Together these used 37 vCPU-minutes."]}}